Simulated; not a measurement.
{"formula": "Y2TeSe2", "space_group": "Immm", "property": "point defect", "of": {"defect": "Fe on Y's site"}, "method": {"name": "HSE06 supercell at one k-point, with the atoms held where r²SCAN+rVV10 left them after a search in PBEsol, and corrected for its size", "program": "VASP 6.6.1, with our DFT code for the band gap and the permittivities, and pydefect 0.10.1 for the correction", "known_error": "Twelve levels of V to Ni in five semiconductors, none an oxide or halide, lay 0.2 eV too near the valence band on average and up to 0.75."}, "notes": ["Charges from +3 to −3 were calculated, in a supercell of 50 atoms whose images lie 12.0 Å apart. There, at one mean-value k-point, away from Γ, VASP relaxed 42 defect structures with PBEsol, and then, with r²SCAN+rVV10, the best at each charge that the defect held. A relaxation stops, often at its first step in the second functional, once it is predicted to gain under 4 meV more in the first or 8 meV in the second, and that gain is counted. One that runs out of steps may have up to 50 meV left. The size correction (after Kumagai and Oba) uses a static permittivity of 11.9 to 16.4 by axis.", "Where Fe has a partly filled d or f shell, its levels are less sure, since its structures and spins come from semilocal functionals, and a hybrid too can misplace such a shell.", "Only the nearest neighbours are listed, so longer bonds may be left out.", "The remaining notes are on the crystal's structure and ground state.", "The gap in r²SCAN+rVV10 is typically 20 to 30% too narrow, by our tests.", "With spin–orbit coupling a gap in r²SCAN+rVV10 is usually too narrow, so it needn't be nearer the real one than the gap without."], "values": {"host_band_gap_eV": 2.14, "stable_charges": [0, -1], "transition_levels": [{"charges": "0/-1", "above_valence_band_eV": 0.54, "below_conduction_band_eV": 1.6}]}, "structure": {"cell": {"a": 4.225, "b": 5.631, "c": 13.301}, "sites": [["Y", "4i", 0, 0, 0.1658], ["Te", "2b", 0, 0.5, 0.5], ["Se", "4j", 0.5, 0, 0.3096]], "relaxed_in": "r²SCAN+rVV10", "starting_structure": "a calculated one, made by putting other elements into a structure from the Materials Project or the Crystallography Open Database and relaxing it with the learned potential PET-OMat"}, "ground_state": {"method": "r²SCAN+rVV10", "program": "our DFT code", "energy_above_hull_meV_per_atom": 14, "magnetic_order": "none"}, "notes_on_the_results": {"notes": ["VASP then ran HSE06 on four of the defect's structures and on the perfect cell, with the atoms held. Those are the states that were stable in r²SCAN or might become so, with any other spin that lay lowest in PBEsol but that neither of the two could hold, and the hybrid hasn't tested any other charge. The valence-band top is the perfect cell's highest level, moved by r²SCAN's step from its k-point to the true top, and the gap of 2.1 eV is HSE06's by our DFT code. These values leave out spin–orbit coupling, which narrows the ground state's gap by 0.15 eV.", "As the Fermi level rises through the gap, the defect's charge goes from 0 to −1. (0/−1) lies 0.54 eV above the valence-band top and 1.60 eV below the conduction-band bottom. No positive state was found to be stable in the gap (though the crossing (+1/0) lies only 0.12 eV inside the valence band).", "Counting from the valence-band top, the study from r²SCAN+rVV10's energies, in the same gap, has (+1/0) at 0.11 eV; (0/−1) at 0.97 eV.", "At a charge of −1, with four unpaired electrons and 95% of the atoms' spin on one Fe, it has 4 Se at 2.65 to 2.77 Å and 2 Te at 2.97 Å, where Y had 4 Se at 2.84 Å and 2 Te at 3.05 Å. At a charge of 0, with five unpaired electrons and 85% of the atoms' spin on one Fe, it has 4 Se at 2.62 to 2.78 Å and 2 Te at 2.83 Å, where Y had 4 Se at 2.84 Å and 2 Te at 3.05 Å."]}, "run_times": {"this_property": ["Our DFT code, r²SCAN single point, 2 runs (5 atoms): 6 s (64 k-points) and 6 s (240 k-points) on 4 vCPUs.", "Our DFT code, r²SCAN single point with band energies, 2 runs (5 atoms, 64 k-points): 5 s (bands at 9 k-points) and 10 s (bands at 78 k-points) on 4 vCPUs.", "Our DFT code, HSE06 single point with band energies (5 atoms, 72 k-points, bands at 5 k-points): 83 s on 16 vCPUs (Intel Xeon).", "Our DFT code, r²SCAN single point with band energies (5 atoms, 135 k-points, bands at 4 k-points): 10 s on 4 vCPUs (Intel Xeon).", "Our DFT code, r²SCAN DFPT Γ-point phonons, permittivity and Born charges with their ground state (5 atoms, 96 k-points, further k-points of its own for the field's response): 27 s on 16 vCPUs (Intel Xeon).", "pydefect, finite-size charge corrections, 47 runs: 1 to 3 s each on 4 vCPUs, summing to 90 s.", "Its runs, timed or not, include those on the perfect crystal, and the semilocal search for the defect's structures."]}}